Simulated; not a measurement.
{"formula": "Mg3Cu5", "space_group": "P4/mmm", "property": "orbital make-up of the electronic states", "method": {"name": "r²SCAN, with Löwdin's projections of the states", "program": "our DFT code", "known_error": "In our tests on 61 crystals, our DFT code and VASP agreed within 0.05 eV on a centre and 1 point on a share nine times in ten, but another choice of orbitals often changes a share by 10 to 60% of itself, and typically moves a centre by 0.1 eV, or by 0.3 for an early metal's d and 0.7 for a metal's p."}, "notes": ["Our DFT code projects the states on free atoms' orbitals, made orthogonal by Löwdin's method, and our own script averages over energy, so counts and shares are approximate.", "A shell's centre is the mean energy of the middle 80% of its filled states, over all its element's atoms, and its marks are the means around their 10% and 90% points. Its count includes its share of the bonds, so a formally empty shell has one too.", "Energies are from the Fermi level, and states are counted down to −12 eV. A shell may have gaps between its marks, so its centre is a mean and needn't be a level. Weight in a distant band can pull a mark far out, and the centre too.", "Densities of states are of both spins, and are converged to about 5%, except beside narrow peaks and in dips. Those at the Fermi level are averaged over about 0.1 eV, so beside a steep edge they take in its tail."], "caution": "Some of these results are doubtful; see the notes after them.", "values": {"filled_shells": {"Cu 3d": {"electrons_per_atom": 9.8, "centre_eV": -3.08, "lower_mark_eV": -4.1, "upper_mark_eV": -2.1}}, "states_at_the_fermi_level_per_eV_per_atom": 0.29, "mean_states_per_eV_per_atom_in_ranges_from_the_fermi_level": {"−1.5 to 0 eV": 0.35, "−0.3 to 0 eV": 0.31, "0 to 0.3 eV": 0.29, "0 to 1.5 eV": 0.26}, "shares_at_the_fermi_level_percent": {"Cu 3d": 15, "the rest": 85}, "states_at_the_fermi_level_per_eV_per_atom_of_its_element": {"Cu 3d": 0.068}}, "structure": {"cell": {"a": 3.073, "c": 12.015}, "sites": [["Mg", "1a", 0, 0, 0], ["Mg", "2h", 0.5, 0.5, 0.3671], ["Cu", "1b", 0, 0, 0.5], ["Cu", "2g", 0, 0, 0.2339], ["Cu", "2h", 0.5, 0.5, 0.1341]], "relaxed_in": "r²SCAN", "starting_structure": "a calculated one from the Open Quantum Materials Database"}, "ground_state": {"method": "r²SCAN", "program": "our DFT code", "energy_above_hull_meV_per_atom": 88, "magnetic_order": "none"}, "notes_on_the_results": {"notes": ["Within 1.5 eV of the Fermi level the density of states, per eV and atom and averaged over about 0.1 eV, is highest (0.41) at the lower end of that range. Within 1.5 eV of the Fermi level it is lowest (0.23) at +1.45 eV.", "The rest of the states lies in shells that aren't named, such as most elements' outer s, or in no orbital, as between the atoms. At the Fermi level it is so large that the named shells are a poor description. Most metals' empty p shells aren't projected on, so their neighbours' counts and shares take in part of that weight."]}, "run_times": {"this_property": ["Our DFT code, r²SCAN single point with density of states (8 atoms, 432 k-points, 2,646-point k-mesh for the density of states): 11 s on 16 vCPUs (AMD EPYC)."]}}